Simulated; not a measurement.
{"formula": "MnSe", "space_group": "F-43m", "property": "surface energy and band edges", "of": {"face": "(1 1 1)", "terminations": ["Mn, with Se at 0.84 Å beneath it as cut", "Se, with Mn at 0.84 Å beneath it as cut"]}, "method": {"name": "r²SCAN on a slab", "program": "dft"}, "notes": ["The cut breaks 6.8 Mn–Se (2.53 Å) bonds per nm², for the two new faces together.", "The slab's two sides differ, so its energy and stress are their means, and any pair of numbers is in the order of the terminations.", "The slab is bare and stoichiometric. A learned potential (PET-OMat) chose its cut.", "The remaining notes are on the crystal's structure and ground state.", "r²SCAN can choose the wrong magnetic order, or give one to a crystal that really has none."], "caution": "Some of these results are doubtful; see the notes after them.", "structure": {"cell": {"a": 5.841}, "sites": [["Mn", "4a", 0, 0, 0], ["Se", "4c", 0.25, 0.25, 0.25]], "relaxed_in": "r²SCAN", "starting_structure": "a measured one from the Crystallography Open Database", "slab": {"atoms": 48, "thickness_A": 20.2, "surface_cell": {"a": 7.17, "b": 8.24, "gamma": 90.0}}}, "values": {"mean_surface_energy_J_per_m2": null, "ionisation_energy_eV": null, "electron_affinity_eV": null}, "ground_state": {"method": "r²SCAN", "program": "dft", "energy_above_hull_meV_per_atom": 0, "magnetic_order": "antiferromagnetic"}, "notes_on_the_results": {"notes": ["As cut, the slab has an electric field inside, from a polar cut or from charge that passes between its sides, and it wasn't relaxed. Another termination of this face needn't have one. Such a field tilts a slab's levels, and makes its energy depend on its thickness. So its figures are unreliable, and none is given as a value.", "The remaining notes are on the crystal's structure and ground state.", "In its magnetic order, a distortion strains the crystal by up to 0.4%, which is averaged out in the structure that is given.", "Without a U, the gap in r²SCAN of a compound with moments on an open d shell can be several times too narrow."], "on_the_method": {"known_error": "None applies, since it gives no value."}}, "run_times": {"this_property": ["The learned potential PET-OMat, first guess at the structure, which DFT may not use (8 atoms): 10 s on 4 vCPUs (AMD EPYC).", "The learned potential PET-OMat, screening and relaxations of candidate slabs, 4 runs (at most 96 atoms): from 35 s (1 face) to 2.0 min (7 faces) on 16 vCPUs, summing to 4.7 min.", "r²SCAN relaxation in a fixed cell, 4 runs (9 k-points, spin-polarised, cell with vacuum): from 21 s (24 atoms, 4 steps) to 40 s (32 atoms, 4 steps) on 16 vCPUs (AMD EPYC), summing to 2.1 min.", "r²SCAN single point, 14 runs (spin-polarised): from 11 s (8 atoms, 108 k-points) to 13 min (96 atoms, 21 k-points, cell with vacuum) on 16 vCPUs (AMD EPYC), summing to 39 min.", "r²SCAN single point, 4 runs (spin-polarised): from 16 s (8 atoms, 54 k-points) to 24 s (24 atoms, 4 k-points, cell with vacuum) on 4 vCPUs (AMD EPYC), summing to 83 s.", "r²SCAN single point with band energies, 2 runs (spin-polarised, cell with vacuum): 68 s (40 atoms, 9 k-points, bands at 20 k-points) and 2.0 min (32 atoms, 16 k-points, bands at 38 k-points) on 16 vCPUs (AMD EPYC).", "r²SCAN single point with band energies (8 atoms, 32 k-points, bands at 1 k-point, spin-polarised): 8 s on 4 vCPUs (AMD EPYC).", "HSE06 single point with band energies (8 atoms, 32 k-points, bands at 3 k-points, spin-polarised): 40 s on 16 vCPUs (AMD EPYC).", "HSE06 single point, 2 runs (24 atoms, spin-polarised, cell with vacuum): 56 s (4 k-points) and 90 s (9 k-points) on 16 vCPUs (AMD EPYC).", "Together these used 14 vCPU-hours.", "These runs were for 5 cuts of its faces together."]}}